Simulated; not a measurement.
{"formula": "RbYO2", "space_group": "R-3m", "property": "point defect", "of": {"defect": "Rb vacancy"}, "method": {"name": "r²SCAN supercell at one k-point, searched from several starting structures in PBEsol, corrected for its size, and set against HSE06's band edges", "program": "VASP 6.6.1, with our DFT code for the band edges and the permittivity, and pydefect 0.10.1 for the correction", "known_error": "This sort of defect wasn't checked systematically, but donors' levels deeper than 0.1 eV were 0.4 eV from measured ones on average, and anion vacancies' 0.6 eV, and localised holes were up to 0.8 eV too deep; formation energies were 0.5 eV off for Schottky and Frenkel pairs, nearly all in halides, and a like calculation of neutral oxygen vacancies was 0.8 eV off."}, "notes": ["Charges from +1 to −1 were calculated, in a supercell of 48 atoms whose images lie 9.7 Å apart. There, at one mean-value k-point, away from Γ, VASP relaxed six defect structures with PBEsol, and then, with r²SCAN, the best at each charge that the defect held. A relaxation stops, often at its first step in the second functional, once it is predicted to gain under 4 meV more in the first or 8 meV in the second, and that gain is counted. One that runs out of steps may have up to 50 meV left. The size correction (after Kumagai and Oba) uses a static permittivity of 9.9 to 16.1 by axis.", "The remaining notes are on the crystal's structure and ground state.", "The gap in r²SCAN is typically 20 to 30% too narrow, by our tests."], "caution": "Some of these results are doubtful; see the notes after them.", "values": {"host_band_gap_eV": 5.16, "stable_charges": [0, -1], "further_charges_may_be_stable": true, "transition_levels": [{"charges": "0/-1", "above_valence_band_eV": 0.88, "below_conduction_band_eV": 4.28, "kind": "hole localised at the defect"}], "formation_energy_with_fermi_level_at_valence_band_top_eV": {"0": 1.45, "-1": 2.33}, "formation_energy_with_fermi_level_in_mid_gap_eV": -0.25, "growth_for_these_energies": {"favours_the_defect": "most", "chemical_potentials_from_elements_at_0_K_eV": {"Rb": -1.59}, "in_equilibrium_with": ["O₂ gas at 1000 K and 1 bar", "solid Y₂O₃ from the Materials Project"]}, "opposite_growth": {"chemical_potentials_from_elements_at_0_K_eV": {"Rb": 0.0}, "in_equilibrium_with": ["elemental Rb"], "adds_to_formation_energy_eV": 1.59}, "unpaired_electrons": {"0": 1, "-1": 0}, "capture_of_a_carrier": {"charge_before": 0, "captures": "electron", "zero_phonon_line_eV": 4.28, "relaxation_energy_eV": 0.92, "mean_phonon_energy_meV": 45, "huang_rhys_factor": 20.6, "classical_barrier_to_nonradiative_capture_eV": 3.05, "emission_peak_if_radiative_eV": 3.36, "emission_width_at_300_K_eV": 0.57}}, "structure": {"cell": {"a": 3.482, "c": 19.517}, "sites": [["Rb", "3a", 0, 0, 0], ["Y", "3b", 0, 0, 0.5], ["O", "6c", 0, 0, 0.2253]], "relaxed_in": "r²SCAN", "starting_structure": "a calculated one from the Materials Project"}, "ground_state": {"method": "r²SCAN", "program": "our DFT code", "energy_above_hull_meV_per_atom": 0, "magnetic_order": "none"}, "notes_on_the_results": {"notes": ["Aligned by the mean electrostatic potential, HSE06's valence-band top lies 0.74 eV below r²SCAN's, and its conduction-band bottom 0.28 eV above r²SCAN's, whose gap is 4.14 eV with the supercell's settings. Unless it is said below, a deep level stays put while those edges move, so its depth changes by that edge's shift.", "At the level (0/−1) the hole is localised on a single O (one with 2 Rb and 3 Y neighbours). Its energy is taken from the orbital that it empties, in the distorted cell with that orbital filled, since r²SCAN would spread it out, and moves with the valence-band top from r²SCAN to HSE06. It isn't known whether the defect can turn positive, since no starting structure put a second hole into the first one's distortion.", "At a charge of −1, its 6 nearest O (at first 2.91 Å away) move about 0.1 Å outwards, and its 6 nearest Rb (at first 3.48 Å away) move about 0.15 Å inwards. At a charge of 0 the defect has the localised hole. 62% of its orbital is on one O, with 9% on another O nearby. The first O's 3 bonds to Y, of 2.27 Å, lengthen by 0.12 Å, and its 2 bonds to Rb, of 2.88 Å, lengthen by 0.01 Å.", "At a charge of 0 the defect can capture an electron from the conduction-band bottom, which frees 4.28 eV. The atoms then move, by 2.0 amu^½ Å in mass-weighted distance, and give 0.92 eV to phonons, so the emission peaks at 3.36 eV. Of that relaxation, 0.42 eV is the correction for the cell's size, mostly for the ions' polarisation beyond it. The motion and its forces are only those within the cell. By the forces that set off that motion, the phonons' mean energy is 45 meV, and so the Huang–Rhys factor is 21. That makes the band 0.48 eV wide at half its height in the cold, and 0.57 eV at 300 K. The two states' parabolas cross 3.1 eV up, which is the classical barrier to capture without light. Any error in HSE06's gap passes into these energies. Stiff modes rule the phonons' mean energy, so the Huang–Rhys factor is a lower bound. In our tests in GaN, this method's emission peaks were 0.15 to 0.9 eV too low.", "By this method a hole also traps itself in the perfect crystal, by 0.51 eV, so no more than the rest of its depth binds it to the defect.", "O₂ is taken as no richer than at 1000 K and 1 bar, and all else is at 0 K. With the Fermi level less than 2.83 eV below the conduction-band bottom its energy is below zero, so it would form until it had pushed the Fermi level back.", "HSE06 often makes so wide a gap too narrow, by a few tenths of an eV or, in the widest, by over 2 eV, so levels may lie further from one edge or both than is given, and one just inside the true gap may be missed. The edges' error also passes into the formation energies of charged states, and of those with a shallow or localised carrier.", "Another form of this crystal is 2 meV per atom lower, so this one may be unstable to a distortion that this supercell can't hold."]}, "run_times": {"this_property": ["Our DFT code, r²SCAN single point (4 atoms, 196 k-points): 5 s on 4 vCPUs (AMD EPYC).", "Our DFT code, HSE06 single point with band energies (4 atoms, 81 k-points, bands at 2 k-points): 13 s on 16 vCPUs (AMD EPYC).", "Our DFT code, r²SCAN single point with band energies (4 atoms, 432 k-points, bands at 4 k-points): 6 s on 4 vCPUs (AMD EPYC).", "Our DFT code, r²SCAN DFPT Γ-point phonons, permittivity and Born charges with their ground state (4 atoms, 196 k-points, further k-points of its own for the field's response): 11 s on 4 vCPUs (AMD EPYC 9R45).", "pydefect, finite-size charge corrections, 8 runs: 2 s each on 4 vCPUs (Intel Xeon), summing to 16 s.", "Its runs, timed or not, include those on the perfect crystal, and any on an element, but not those behind its hull of competing phases."]}}